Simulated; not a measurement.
{"formula": "GaS", "space_group": "P6_3/mmc", "property": "point defect", "of": {"defect": "As on S's site"}, "method": {"name": "DD-RSH-CAM supercell at one k-point, with the atoms held where r²SCAN+rVV10 left them after a search in PBEsol, and corrected for its size", "program": "VASP 6.6.1, with our DFT code for the band gap and the permittivities, and pydefect 0.10.1 for the correction", "known_error": "Four deep acceptors' levels were 0.4 to 1.2 eV deeper than measured."}, "notes": ["Charges from +1 to −1 were calculated, in a supercell of 56 atoms whose images lie 9.5 Å apart. There, at one mean-value k-point, away from Γ, VASP relaxed seven defect structures with PBEsol, and then, with r²SCAN+rVV10, the best at each charge that the defect held. A relaxation stops, often at its first step in the second functional, once it is predicted to gain under 4 meV more in the first or 8 meV in the second, and that gain is counted. One that runs out of steps may have up to 50 meV left. The size correction (after Kumagai and Oba) uses a static permittivity of 5.4 to 9.5 by axis.", "Only the nearest neighbours are listed, so longer bonds may be left out.", "The remaining notes are on the crystal's structure and ground state.", "The gap in r²SCAN+rVV10 is typically 20 to 30% too narrow, by our tests."], "caution": "Some of these results are doubtful; see the notes after them.", "values": {"host_band_gap_eV": 2.78, "stable_charges": [0, -1], "further_charges_may_be_stable": true, "transition_levels": [{"charges": "0/-1", "above_valence_band_eV": 0.82, "below_conduction_band_eV": 1.96}]}, "structure": {"cell": {"a": 3.581, "c": 15.507}, "sites": [["Ga", "4e", 0, 0, 0.1714], ["S", "4f", "1/3", "2/3", 0.1024]], "relaxed_in": "r²SCAN+rVV10", "starting_structure": "a calculated one from the Materials Project"}, "ground_state": {"method": "r²SCAN+rVV10", "program": "our DFT code", "energy_above_hull_meV_per_atom": 0, "magnetic_order": "none"}, "notes_on_the_results": {"notes": ["VASP then ran DD-RSH-CAM on three of the defect's structures and on the perfect cell, with the atoms held. Those are the states that were stable in r²SCAN or might become so, and the hybrid hasn't tested any other charge. The valence-band top is the perfect cell's highest level, moved by r²SCAN's step from its k-point to the true top, and the gap of 2.8 eV is DD-RSH-CAM's by our DFT code. DD-RSH-CAM's share of exact exchange falls from 100% at short range to 17% at long range, which is the inverse of the crystal's electronic permittivity, and is half way between at 0.4 Å.", "A charge of +1 isn't counted, since its last carriers may belong to the host, and stay near the defect only in so small a cell. But it may be a real state of the defect.", "As the Fermi level rises through the gap, the defect's charge seems to go from +1 to 0, then −1. (+1/0) isn't settled, and came out 0.12 eV above the valence-band top and 2.66 eV below the conduction-band bottom. (0/−1) lies 0.82 eV above the valence-band top and 1.96 eV below the conduction-band bottom.", "Counting from the valence-band top, the study from r²SCAN+rVV10's energies, in HSE06's gap of 2.4 eV, has (0/−1) at 0.52 eV. That puts (0/−1) 1.88 eV below HSE06's conduction-band bottom.", "At a charge of −1, it has 3 Ga at 2.39 Å, where S had 3 Ga at 2.33 Å, and lies 0.3 Å off the site. At a charge of 0, with one unpaired electron and 44% of the atoms' spin on one As, it has 3 Ga at 2.39 Å, where S had 3 Ga at 2.33 Å. At a charge of +1, it has 3 Ga at 2.38 Å, where S had 3 Ga at 2.33 Å."]}, "run_times": {"this_property": ["Our DFT code, r²SCAN DFPT permittivity and Born charges with their ground state (8 atoms, 128 k-points, 128-point k-mesh for the density and further k-points of its own for the field's response): 19 s on 16 vCPUs (AMD EPYC).", "Our DFT code, RPA@r²SCAN dielectric matrix at one q-point with its ground state (8 atoms, 9 k-points, 718 empty bands, 150 eV screening cutoff): 8 s on 16 vCPUs (AMD EPYC).", "Our DFT code, DD-RSH-CAM single point (8 atoms, 98 k-points): 24 s on 16 vCPUs (AMD EPYC).", "Our DFT code, DD-RSH-CAM's screened stand-in single point with band energies, 2 runs (8 atoms, 98 k-points): 24 s (bands at 1 k-point) and 41 s (bands at 2 k-points) on 16 vCPUs (AMD EPYC).", "Our DFT code, r²SCAN single point, 2 runs (8 atoms): 4 s (98 k-points) and 6 s (363 k-points) on 4 vCPUs (Intel Xeon 6975P-C).", "Our DFT code, r²SCAN single point with band energies, 5 runs (8 atoms): from 4 s (98 k-points, bands at 17 k-points) to 8 s (98 k-points, bands at 15 k-points) on 4 vCPUs, summing to 27 s.", "Our DFT code, HSE06 single point with band energies, 2 runs (8 atoms, 98 k-points): 15 s (bands at 1 k-point) and 34 s (bands at 2 k-points) on 16 vCPUs.", "Our DFT code, r²SCAN DFPT Γ-point phonons, permittivity and Born charges with their ground state (8 atoms, 128 k-points, 128-point k-mesh for the density and further k-points of its own for the field's response): 15 s on 16 vCPUs (AMD EPYC).", "pydefect, finite-size charge corrections, 8 runs: 2 to 3 s each on 4 vCPUs, summing to 17 s.", "Its runs, timed or not, include those on the perfect crystal, and the semilocal search for the defect's structures."]}}